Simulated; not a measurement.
{"formula": "MgAl2H8", "space_group": "P-3m1", "property": "Seebeck coefficient against doping and temperature", "of": {"carriers": "electrons"}, "method": {"name": "Boltzmann equation at a constant relaxation time, on r²SCAN's bands with spin–orbit coupling and without rVV10", "program": "The DFT code and BoltzTraP2 26.3.1", "known_error": "In our only tests with gaps over 1 eV in r²SCAN, on three oxides and TiCoSb, whose gaps reach 2.2 eV, it fell short of all 14 measured coefficients, typically by a third."}, "notes": ["BoltzTraP2 interpolated the bands from 161 k-points that symmetry leaves distinct, and misses further points near the edges by about 3 meV.", "Each mass is that of one parabolic band with as many electrons and the same conductivity or Seebeck coefficient.", "The values without an axis are for grains of all orientations side by side.", "While one sign of carrier conducts, the coefficient depends on how the relaxation time changes with energy, and not on its length. The second set of values has scattering in proportion to the density of states, which in doped crystals missed measurements by more, nearly always falling short, and sometimes had the wrong sign.", "The highest power factor is sought among the dopings of 10¹⁷ to 10²¹ per cm³ that give the coefficient the carriers' own sign, and leave the Fermi level within 0.5 eV of the gap.", "Doping only moves the Fermi level in the static crystal's bands, which is crude at 10²¹ per cm³. Phonon drag and polarons are left out, and whether the crystal can be so doped or so heated isn't calculated.", "The remaining notes are on the crystal's structure and ground state.", "The gap in r²SCAN+rVV10 is typically 20 to 30% too narrow, by our tests."], "structure": {"cell": {"a": 5.203, "c": 5.719}, "sites": [["Mg", "1a", 0, 0, 0], ["Al", "2d", "1/3", "2/3", 0.3024], ["H", "2d", "1/3", "2/3", 0.582], ["H", "6i", 0.1675, 0.8325, 0.1959]], "relaxed_in": "r²SCAN+rVV10", "starting_structure": "a calculated one from the Materials Project"}, "values": {"net_doping_per_cm3": [1e+18, 1e+19, 1e+20, 1e+21], "seebeck_coefficient_microvolt_per_K": {"300 K": [-553, -356, -168, -44], "600 K": [-636, -438, -243, -84], "900 K": [-686, -488, -292, -118]}, "seebeck_coefficient_with_scattering_by_density_of_states_microvolt_per_K": {"300 K": [-512, -317, -141, -22], "600 K": [-600, -402, -210, -50], "900 K": [-644, -446, -250, -74]}, "seebeck_coefficient_by_axis_microvolt_per_K": {"a": {"300 K": [-554, -357, -168, -40], "600 K": [-634, -436, -240, -77], "900 K": [-680, -482, -285, -108]}, "c": {"300 K": [-537, -341, -165, -83], "600 K": [-666, -469, -281, -142], "900 K": [-753, -556, -362, -185]}}, "conductivity_over_relaxation_time_1e18_per_ohm_m_s": {"300 K": [0.033, 0.33, 3.3, 34], "600 K": [0.034, 0.34, 3.4, 34], "900 K": [0.034, 0.34, 3.4, 33]}, "conductivity_over_relaxation_time_by_axis_1e18_per_ohm_m_s": {"a": {"300 K": [0.047, 0.47, 4.7, 46], "600 K": [0.047, 0.47, 4.7, 45], "900 K": [0.046, 0.46, 4.6, 44]}, "c": {"300 K": [0.0062, 0.061, 0.57, 9.6], "600 K": [0.0065, 0.065, 0.66, 11], "900 K": [0.0082, 0.082, 0.86, 13]}}, "fermi_level_above_the_conduction_band_bottom_eV": {"300 K": [-0.1, -0.04, 0.04, 0.25], "600 K": [-0.25, -0.13, 0.0, 0.24], "900 K": [-0.43, -0.25, -0.06, 0.22]}, "conductivity_mass_in_electron_masses": {"300 K": [0.85, 0.85, 0.85, 0.83], "600 K": [0.84, 0.84, 0.84, 0.83], "900 K": [0.84, 0.84, 0.84, 0.84]}, "seebeck_mass_in_electron_masses": {"300 K": [1.6, 1.6, 1.6, 1.5], "600 K": [1.5, 1.5, 1.5, 1.5], "900 K": [1.5, 1.5, 1.5, 1.5]}, "highest_power_factor_over_relaxation_time_1e10_W_per_m_K2_s": {"300 K": 9.6, "600 K": 25, "900 K": 47}, "doping_at_that_power_factor_per_cm3": {"300 K": 2e+20, "600 K": 4e+20, "900 K": 8e+20}, "seebeck_coefficient_at_that_power_factor_microvolt_per_K": {"300 K": -138, "600 K": -134, "900 K": -130}, "gap_of_these_bands_eV": 5.2}, "ground_state": {"method": "r²SCAN+rVV10", "program": "dft", "energy_above_hull_meV_per_atom": 56, "magnetic_order": "none"}, "notes_on_the_results": {"notes": ["The bands have a gap of 5.20 eV, against a gap of 5.19 eV without spin–orbit coupling.", "Within 0.3 eV of their bottom, the conduction bands have minima at a point near k = (0, 0, 0.33) (2 valleys) and at K (2 valleys, 0.21 eV higher). Here k is in the reciprocal axes of the conventional cell. Valleys with a barrier of under 15 meV between them count as one."]}, "run_times": {"this_property": ["r²SCAN single point, 2 runs (11 atoms): 5 s (100 k-points) and 7 s (336 k-points) on 4 vCPUs (AMD EPYC).", "r²SCAN single point with band energies, 4 runs (11 atoms, 100 k-points): from 6 s (bands at 35 k-points) to 7 s (bands at 21 k-points) on 4 vCPUs (AMD EPYC), summing to 27 s.", "r²SCAN+SOC single point with band energies, 3 runs (11 atoms, 100 k-points): from 5 s (bands at 8 k-points) to 11 s (bands at 42 k-points) on 16 vCPUs, summing to 23 s.", "BoltzTraP2, band interpolation and Boltzmann transport (11 atoms, 10 bands, 161 irreducible k-points): 7 s on 4 vCPUs (Intel Xeon).", "BoltzTraP2, band interpolation and search for valleys (11 atoms, 10 bands, 161 irreducible k-points): 3 s on 4 vCPUs (Intel Xeon).", "Together these used 9.4 vCPU-minutes."]}}